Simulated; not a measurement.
{"formula": "CdGaICl4", "space_group": "C2/m", "property": "relaxed structure and formation energy", "method": {"name": "r²SCAN+rVV10", "program": "dft", "known_error": "On layered crystals in our tests, it missed measured formation enthalpies by 0.08 eV per atom and volumes by 1.9% on average. Its competing phases and elements may have used any of our builds. Put on one zero, their energies agreed within 0.13 meV per atom in nine of ten, but about one magnetic run in fifty ended in another state."}, "notes": ["DFT took every step of the relaxation. No distortion of lower symmetry was looked for, except any that an order of spins or orbitals brings, so the crystal may be unstable against one.", "The values with spin–orbit coupling rest on a further run, with no atom moved. All the others leave it out.", "The hull is built from a list of measured and predicted phases of these elements, in the same method. Most of those were relaxed by a learned potential and then loosely by DFT, which in a few left the potential's cell as it was.", "A label such as Cl1 counts that element's sites, in the structure's order.", "Our list of phases has no other structure of this formula, so none was compared.", "The gap of a halide in r²SCAN+rVV10 is typically 25 to 35% too narrow, by our tests."], "caution": "Some of these results are doubtful; see the notes after them.", "values": {"formation_energy_eV_per_atom": -1.192, "energy_above_hull_meV_per_atom": 64, "cohesive_energy_eV_per_atom": 2.77, "band_gap_eV": 2.65, "gap_is_direct": true, "least_direct_gap_eV": 2.65, "density_g_per_cm3": 3.62, "volume_Å3_per_atom": 29.58, "magnetic_order": "none", "formation_energy_with_spin_orbit_eV_per_atom": -1.189, "band_gap_with_spin_orbit_eV": 2.59, "least_direct_gap_with_spin_orbit_eV": 2.63, "dimensions_of_bonding": 2, "is_polar": false, "nearest_neighbours_Å": {"Ga–Cl": 2.13, "Cd–Cl": 2.61, "Cd–I": 2.82}, "neighbours": {"Cd": "2 Cl at 2.61 Å and 3 I (1 at 2.82, 1 at 2.93 and 1 at 3.24 Å)", "Ga": "4 Cl (1 at 2.13, 1 at 2.15 and 2 at 2.24 Å) [GaCl₄ tetrahedron, angles 104 to 122°]", "I": "3 Cd (1 at 2.82, 1 at 2.93 and 1 at 3.24 Å)", "Cl1": "1 Ga at 2.13 Å", "Cl2": "1 Ga at 2.15 Å", "Cl3": "1 Ga at 2.24 Å and 1 Cd at 2.61 Å (Ga–Cl–Cd 103°)"}, "shortest_distances_of_other_pairs_Å": {"Cd–Ga": 3.8}, "lowest_mixture_of_other_formulas": [{"formula": "CdGa2Cl8", "space_group": "Pc", "share_of_atoms": 0.786, "formation_energy_eV_per_atom": -1.405, "structure_is_from": "the Materials Project"}, {"formula": "CdI2", "space_group": "P6_3mc", "share_of_atoms": 0.214, "formation_energy_eV_per_atom": -0.71, "structure_is_from": "the Materials Project"}], "energy_above_that_mixture_meV_per_atom": 64}, "structure": {"cell": {"a": 19.326, "b": 6.995, "c": 6.128, "beta": 91.17}, "sites": [["Cd", "4i", 0.082, 0, 0.221], ["Ga", "4i", 0.3656, 0, 0.5998], ["I", "4i", 0.0635, 0, 0.7458], ["Cl", "4i", 0.3506, 0, 0.2544], ["Cl", "4i", 0.4667, 0, 0.7512], ["Cl", "8j", 0.1846, 0.2401, 0.2615]], "relaxed_in": "r²SCAN+rVV10", "before_relaxation": {"source": "a calculated one from the Alexandria database", "space_group": "C2/m", "cell": {"a": 17.006, "b": 7.31, "c": 9.295, "beta": 93.39}, "sites": [["Cd", "4i", 0.0911, 0, 0.1059], ["Ga", "4i", 0.3651, 0, 0.7115], ["I", "4i", 0.0625, 0, 0.8023], ["Cl", "4i", 0.3251, 0, 0.4888], ["Cl", "4i", 0.4892, 0, 0.7698], ["Cl", "8j", 0.1911, 0.2568, 0.1775]]}}, "notes_on_the_results": {"notes": ["The crystal's relaxation moved far from the starting structure.", "Through its 3 I and 2 Cl, Cd shares edges with 2 Cd, and corners with 2 Cd (Cd–I–Cd 167°) and 2 Ga. Through its 4 Cl, Ga shares corners with 2 Cd.", "The strongest bonds, judged by their lengths, form layers, and the shortest contact between those is Cl–Cl at 3.62 Å.", "Started from a learned potential's guess instead, DFT relaxes the crystal into another form, which isn't clearly lower.", "The formation energy is relative to hcp Cd, α-Ga, solid I₂ and Cl₂ molecules.", "No moments survive from a start with parallel spins.", "The band gap is direct, at Γ."]}, "run_times": {"relaxation_and_ground_state": ["The learned potential PET-MAD, first guess at the structure, which DFT may not use (14 atoms): 11 s on 4 vCPUs (Intel Xeon).", "r²SCAN+rVV10 single point, 2 runs (14 atoms, 24 k-points, spin-polarised): 5 s each on 16 vCPUs (AMD EPYC).", "r²SCAN+rVV10 single point (14 atoms, 18 k-points): 16 s on 4 vCPUs (Intel Xeon).", "r²SCAN+rVV10 relaxation, 8 runs (14 atoms): from 4 s (18 k-points, 2 steps) to 51 s (24 k-points, 11 steps) on 16 vCPUs, summing to 2.8 min.", "r²SCAN+rVV10 single point with band energies (14 atoms, 24 k-points, bands at 78 k-points): 20 s on 16 vCPUs (Intel Xeon).", "r²SCAN+rVV10 single point with band energies (14 atoms, 24 k-points, bands at 5 k-points): 17 s on 4 vCPUs (Intel Xeon).", "r²SCAN+rVV10+SOC single point with band energies (14 atoms, 18 k-points, bands at 11 k-points): 8 s on 16 vCPUs (AMD EPYC).", "Together these used 58 vCPU-minutes."]}}